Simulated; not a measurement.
{"formula": "Sr3PbCl8", "space_group": "I4/mmm", "property": "refractive index and optical absorption", "method": {"name": "r²SCAN+rVV10 by independent particles, moved to HSE06's gap, without excitons, local fields, phonons or spin–orbit coupling", "program": "dft", "known_error": "In our tests on 54 crystals with direct gaps over 1.2 eV, it missed the refractive index measured below the gap by 3% on average, while Abbe numbers were about a quarter too high, and absorption near the edge was often only half the measured."}, "notes": ["If p, d or f levels of Pb form a band edge, spin–orbit coupling mixes them, which can brighten a weak or forbidden transition, though not one that parity forbids.", "The onsets share the error of HSE06's gap. In our tests on ten halides of Tl or Pb, HSE06 without spin–orbit coupling missed the measured gap by 0.3 eV on average, either way.", "In our tests on five halides of Tl or Pb, HSE06's gap with the coupling was 0.4 to 1.0 eV narrower than the measured one.", "Coordinates of k are in the reciprocal axes of the conventional cell.", "The remaining notes are on the crystal's structure and ground state.", "Without spin–orbit coupling, the gap in r²SCAN+rVV10 of a halide of Tl or Pb is typically about 10% too narrow.", "With spin–orbit coupling a gap in r²SCAN+rVV10 is usually too narrow, so it needn't be nearer the real one than the gap without."], "caution": "Some of these results are doubtful; see the notes after them.", "values": {"refractive_index_at_long_wavelengths": 1.8, "electronic_permittivity": 3.25, "refractive_index_at_589_nm": 1.84, "birefringence_at_long_wavelengths": 0.001, "birefringence_at_589_nm": 0.001, "abbe_number": 34, "onset_of_direct_absorption_at_1_per_μm_eV": 5.89, "onset_above_band_gap_eV": 0.47, "onset_of_direct_absorption_at_10_per_μm_eV": 5.93, "direct_absorption_at_589_nm_per_μm": 0, "efficiency_of_an_ideal_solar_cell_0.5_μm_thick_by_direct_absorption_percent": 0.0}, "structure": {"cell": {"a": 6.952, "c": 13.903}, "sites": [["Sr", "2a", 0, 0, 0], ["Sr", "4d", 0, 0.5, 0.25], ["Pb", "2b", 0, 0, 0.5], ["Cl", "16m", 0.2498, 0.2498, 0.1251]], "relaxed_in": "r²SCAN+rVV10", "starting_structure": "a calculated one, made by putting other elements into a structure from the Materials Project or the Crystallography Open Database and relaxing it with the learned potential PET-OMat"}, "ground_state": {"method": "r²SCAN+rVV10", "program": "dft", "energy_above_hull_meV_per_atom": 14, "magnetic_order": "none"}, "notes_on_the_results": {"notes": ["Every transition is moved up by 0.78 eV, which makes the least direct gap 5.79 eV, as in HSE06. The band gap in HSE06 is 5.42 eV, and without phonons nothing is absorbed between the two.", "The transition across r²SCAN+rVV10's least direct gap, at the zone-boundary point k = (0, 0, 1), is forbidden or nearly so: its Kane energy 2|p|²/m is under 0.01 eV. The first transition at that point whose mean Kane energy is 1 eV or more lies 0.27 eV higher.", "The polarisations' onsets lie close together: their spread, from where one reaches 1 per μm to where all do, is 0.05 eV.", "Up to 13 eV, the mean ε₂, smoothed by 0.1 eV, has peaks of 5.6 at 6.4 eV, 3.6 at 8.0 eV, 4.9 at 9.6 eV and 3.0 at 12.5 eV.", "Spin–orbit coupling, which is left out, narrows the least direct gap by 0.88 eV, and may move the onsets by as much."]}, "run_times": {"this_property": ["HSE06 single point with band energies (12 atoms, 16 k-points, bands at 5 k-points): 15 s on 16 vCPUs (AMD EPYC).", "r²SCAN+rVV10 single point with independent-particle optics (12 atoms, 75 k-points, 125 bands, k·p interpolation between the k-points): 89 s on 4 vCPUs (Intel Xeon).", "r²SCAN+rVV10 single point with independent-particle optics (12 atoms, 75 k-points, 1 k-point for the optics, 49 empty bands): 35 s on 4 vCPUs (Intel Xeon).", "Together these used 12 vCPU-minutes."]}}